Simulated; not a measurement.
{"formula": "SbAs3", "space_group": "R3m", "property": "orbital make-up of the electronic states", "method": {"name": "r²SCAN+rVV10, with Löwdin's projections of the states", "program": "our DFT code", "known_error": "In our tests on 61 crystals, our DFT code and VASP agreed within 0.05 eV on a centre and 1 point on a share nine times in ten, but another choice of orbitals often changes a share by 10 to 60% of itself, and typically moves a centre by 0.1 eV, or by 0.3 for an early metal's d and 0.7 for a metal's p."}, "notes": ["Our DFT code projects the states on free atoms' orbitals, made orthogonal by Löwdin's method, and our own script averages over energy, so counts and shares are approximate.", "A shell's centre is the mean energy of the middle 80% of its filled states, over all its element's atoms, and its marks are the means around their 10% and 90% points. Its count includes its share of the bonds, so a formally empty shell has one too.", "Energies are from the Fermi level, and states are counted down to −17 eV. A shell may have gaps between its marks, so its centre is a mean and needn't be a level. Weight in a distant band can pull a mark far out, and the centre too.", "Densities of states are of both spins, and are converged to about 5%, except beside narrow peaks and in dips. Those at the Fermi level are averaged over about 0.1 eV, so beside a steep edge they take in its tail.", "The rest of the states lies in shells that aren't named, such as most elements' outer s, or in no orbital, as between the atoms.", "These states are calculated without spin–orbit coupling, which would split Sb 5p."], "caution": "The crystal's structure or ground state is in some doubt; see the notes after the results.", "structure": {"cell": {"a": 3.912, "c": 21.592}, "sites": [["Sb", "3a", 0, 0, 0], ["As", "3a", 0, 0, 0.2248], ["As", "3a", 0, 0, 0.5017], ["As", "3a", 0, 0, 0.7332]], "relaxed_in": "r²SCAN+rVV10", "starting_structure": "a guess, made by putting other elements into another crystal's structure, and relaxing or resizing it with learned potentials"}, "values": {"filled_shells": {"Sb 5s": {"electrons_per_atom": 1.8, "centre_eV": -9.49, "lower_mark_eV": -13.3, "upper_mark_eV": -3.5}, "Sb 5p": {"electrons_per_atom": 2.9, "centre_eV": -4.05, "lower_mark_eV": -10.3, "upper_mark_eV": -1.5}, "As 4s": {"electrons_per_atom": 1.8, "centre_eV": -11.19, "lower_mark_eV": -14.0, "upper_mark_eV": -4.8}, "As 4p": {"electrons_per_atom": 3.3, "centre_eV": -4.0, "lower_mark_eV": -9.2, "upper_mark_eV": -1.5}}, "states_at_the_fermi_level_per_eV_per_atom": 0.091, "mean_states_per_eV_per_atom_in_ranges_from_the_fermi_level": {"−1.5 to 0 eV": 0.24, "−0.3 to 0 eV": 0.12, "0 to 0.3 eV": 0.071, "0 to 1.5 eV": 0.46}, "shares_at_the_fermi_level_percent": {"As 4p": 61, "Sb 5p": 16, "As 4s": 15, "Sb 5s": 5, "the rest": 3}, "states_at_the_fermi_level_per_eV_per_atom_of_its_element": {"Sb 5s": 0.019, "Sb 5p": 0.057, "As 4s": 0.018, "As 4p": 0.074}}, "ground_state": {"method": "r²SCAN+rVV10", "program": "our DFT code", "energy_above_hull_meV_per_atom": 24, "magnetic_order": "none"}, "notes_on_the_results": {"notes": ["Within 1.5 eV of the Fermi level the density of states, per eV and atom and averaged over about 0.1 eV, is highest (0.73) at +0.90 eV. Within 1.5 eV of the Fermi level it is lowest (0.066) at +0.10 eV.", "The remaining notes are on the crystal's structure and ground state.", "Another structure of this formula, one from Alexandria in space group R-3m, lies 8 meV per atom below the crystal."]}, "run_times": {"this_property": ["Our DFT code, r²SCAN+rVV10 single point with density of states (4 atoms, 11×11×11 k-mesh, 20×20×20 k-mesh for the density of states): 47 s on 16 vCPUs (Intel Xeon)."]}}